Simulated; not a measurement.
{"material": "amorphous Ge₂In₂O₇ on GaN", "family": "amorphous insulators on GaN and silicon carbide", "design": {"channel": "GaN", "host": "In", "guest": "Ge", "share": 0.5, "nitrogen": 0}, "what": "one periodic stack of amorphous Ge₂In₂O₇ and GaN(0001), with two interfaces", "formula": "Ga120In22Ge22H18N120O86", "method": "Quenched from the melt with the learned potential PET-MAD, and partly relaxed in r²SCAN with the channel's inner planes held. The barriers use this stack's line-up, HSE06 edges for the channel, and dielectric-dependent PBE0 edges for the vibrating glass. The channel is two mirrored halves, whose backs are capped with hydrogen and face each other across a gap.", "check_against_measurements": {"summary": "Barriers for holes were compared with 18 photoemission values from three groups, mostly of simple oxides on GaN. A change of insulator within one group's values was 0.63 eV off, against 1.03 eV for predicting no change, but among the metal oxides alone it was hardly better than predicting no change. Barriers for electrons failed the same check (1.6 eV off, no better than no change), and oxynitrides, the interface's own dipole and the other properties are unchecked.", "properties": {"barrier for holes": {"bar": "missed, with an error in a change of 0.63 eV, where 0.5 was allowed and predicting no change gives 1.03", "least_change_taken_as_resolved": "0.65 eV"}}, "failed": {"barrier for electrons": "an error in a change of 1.63 eV, against a bar of 0.50 and 1.60 for predicting no change"}}, "known_limit": "Against 12 measured cases on GaN and SiC, ten of this method's conduction edges were within about 0.8 eV, as often high as low. MgO's was about 3 eV too low, and that of an oxide of Al and Ti 1.5 eV too high. So a change in the barrier for electrons between insulators was no better than predicting none.", "caveats": ["By our own rule, a cell is partly crystallised if its cations' strongest Bragg peak is over half a perfect crystal's. Glassy ones have 0.15 to 0.4 of it, and some lie between.", "The hybrid's gaps of these glasses can miss those of real films by about 2 eV either way. Silica's is 9.9 eV against a measured 8.9 (Afanas'ev and Stesmans, 2000), and MgO's barriers on GaN are 2.3 eV for holes and 0.1 for electrons, against a measured 1.2 and 2.8 (Supardan and colleagues, 2019)."], "quench_ps": 13.8, "partly_crystallised": false, "strongest_bragg_peak_of_the_cations": 0.219, "barriers_ev": {"electrons": -0.486, "holes": 1.298}, "r2scan_gap_at_one_k_point_ev": 2.013, "largest_force_left_ev_angstrom": 0.108, "structure_from_learned_potential": {"lattice_angstrom": [[9.567, 5.524, 0.0], [-9.567, 5.524, 0.0], [0.0, 0.0, 47.073]], "sites_fractional": [["Ga", 0.9995, 0.5012, 0.5959], ["Ga", 0.1639, 0.8317, 0.5972], ["Ga", 0.9991, 0.0004, 0.598], ["Ga", 0.1458, 0.3219, 0.595], ["Ga", 0.3287, 0.6673, 0.5977], ["Ga", 0.3272, 0.1658, 0.5968], ["Ga", 0.4983, 0.5006, 0.5935], ["Ga", 0.6636, 0.8287, 0.5964], ["Ga", 0.4948, 0.0009, 0.5927], ["Ga", 0.6625, 0.3291, 0.5961], ["Ga", 0.8306, 0.6646, 0.5959], ["Ga", 0.836, 0.1668, 0.597], ["N", 0.1662, 0.6668, 0.5823], ["N", 0.3265, 0.001, 0.582], ["N", 0.1641, 0.1656, 0.5821], ["N", 0.3226, 0.4957, 0.5847], ["N", 0.4958, 0.8311, 0.5828], ["N", 0.4954, 0.3302, 0.5828], ["N", 0.6665, 0.6655, 0.5811], ["N", 0.8298, 0.9957, 0.5835], ["N", 0.6652, 0.1649, 0.582], ["N", 0.8296, 0.4955, 0.5828], ["N", 0.998, 0.8312, 0.583], ["N", 0.9915, 0.3358, 0.5802], ["Ga", 0.1668, 0.6668, 0.5412], ["Ga", 0.3313, 0.0, 0.5407], ["Ga", 0.1663, 0.166, 0.541], ["Ga", 0.3309, 0.4996, 0.5416], ["Ga", 0.4996, 0.8325, 0.541], ["Ga", 0.4993, 0.3321, 0.541], ["Ga", 0.6679, 0.6673, 0.5403], ["Ga", 0.8334, 0.9996, 0.5418], ["Ga", 0.6677, 0.1671, 0.5408], ["Ga", 0.8332, 0.4992, 0.5412], ["Ga", 0.0001, 0.8334, 0.5416], ["Ga", 0.9985, 0.3337, 0.5401], ["N", 0.0, 0.5, 0.5273], ["N", 0.1667, 0.8333, 0.5273], ["N", 0.0, 0.0, 0.5273], ["N", 0.1667, 0.3333, 0.5273], ["N", 0.3333, 0.6667, 0.5273], ["N", 0.3333, 0.1667, 0.5273], ["N", 0.5, 0.5, 0.5273], ["N", 0.6667, 0.8333, 0.5273], ["N", 0.5, 0.0, 0.5273], ["N", 0.6667, 0.3333, 0.5273], ["N", 0.8333, 0.6667, 0.5273], ["N", 0.8333, 0.1667, 0.5273], ["Ga", 0.0, 0.5, 0.4857], ["Ga", 0.1667, 0.8333, 0.4857], ["Ga", 0.0, 0.0, 0.4857], ["Ga", 0.1667, 0.3333, 0.4857], ["Ga", 0.3333, 0.6667, 0.4857], ["Ga", 0.3333, 0.1667, 0.4857], ["Ga", 0.5, 0.5, 0.4857], ["Ga", 0.6667, 0.8333, 0.4857], ["Ga", 0.5, 0.0, 0.4857], ["Ga", 0.6667, 0.3333, 0.4857], ["Ga", 0.8333, 0.6667, 0.4857], ["Ga", 0.8333, 0.1667, 0.4857], ["N", 0.1667, 0.6667, 0.4721], ["N", 0.3333, 1.0, 0.4721], ["N", 0.1667, 0.1667, 0.4721], ["N", 0.3333, 0.5, 0.4721], ["N", 0.5, 0.8333, 0.4721], ["N", 0.5, 0.3333, 0.4721], ["N", 0.6667, 0.6667, 0.4721], ["N", 0.8333, 1.0, 0.4721], ["N", 0.6667, 0.1667, 0.4721], ["N", 0.8333, 0.5, 0.4721], ["N", 0.0, 0.8333, 0.4721], ["N", 1.0, 0.3333, 0.4721], ["Ga", 0.1667, 0.6667, 0.4305], ["Ga", 0.3333, 1.0, 0.4305], ["Ga", 0.1667, 0.1667, 0.4305], ["Ga", 0.3333, 0.5, 0.4305], ["Ga", 0.5, 0.8333, 0.4305], ["Ga", 0.5, 0.3333, 0.4305], ["Ga", 0.6667, 0.6667, 0.4305], ["Ga", 0.8333, 1.0, 0.4305], ["Ga", 0.6667, 0.1667, 0.4305], ["Ga", 0.8333, 0.5, 0.4305], ["Ga", 0.0, 0.8333, 0.4305], ["Ga", 1.0, 0.3333, 0.4305], ["N", 0.0, 0.5, 0.4169], ["N", 0.1667, 0.8333, 0.4169], ["N", 0.0, 0.0, 0.4169], ["N", 0.1667, 0.3333, 0.4169], ["N", 0.3333, 0.6667, 0.4169], ["N", 0.3333, 0.1667, 0.4169], ["N", 0.5, 0.5, 0.4169], ["N", 0.6667, 0.8333, 0.4169], ["N", 0.5, 0.0, 0.4169], ["N", 0.6667, 0.3333, 0.4169], ["N", 0.8333, 0.6667, 0.4169], ["N", 0.8333, 0.1667, 0.4169], ["Ga", 0.0, 0.5, 0.3753], ["Ga", 0.1667, 0.8333, 0.3753], ["Ga", 0.0, 0.0, 0.3753], ["Ga", 0.1667, 0.3333, 0.3753], ["Ga", 0.3333, 0.6667, 0.3753], ["Ga", 0.3333, 0.1667, 0.3753], ["Ga", 0.5, 0.5, 0.3753], ["Ga", 0.6667, 0.8333, 0.3753], ["Ga", 0.5, 0.0, 0.3753], ["Ga", 0.6667, 0.3333, 0.3753], ["Ga", 0.8333, 0.6667, 0.3753], ["Ga", 0.8333, 0.1667, 0.3753], ["N", 0.1667, 0.6667, 0.3617], ["N", 0.3333, 1.0, 0.3617], ["N", 0.1667, 0.1667, 0.3617], ["N", 0.3333, 0.5, 0.3617], ["N", 0.5, 0.8333, 0.3617], ["N", 0.5, 0.3333, 0.3617], ["N", 0.6667, 0.6667, 0.3617], ["N", 0.8333, 1.0, 0.3617], ["N", 0.6667, 0.1667, 0.3617], ["N", 0.8333, 0.5, 0.3617], ["N", 0.0, 0.8333, 0.3617], ["N", 1.0, 0.3333, 0.3617], ["H", 0.3333, 1.0, 0.3401], ["H", 0.1667, 0.1667, 0.3401], ["H", 0.3333, 0.5, 0.3401], ["H", 0.5, 0.8333, 0.3401], ["H", 0.6667, 0.6667, 0.3401], ["H", 0.6667, 0.1667, 0.3401], ["H", 0.8333, 0.5, 0.3401], ["H", 0.0, 0.8333, 0.3401], ["H", 1.0, 0.3333, 0.3401], ["Ga", 0.0031, 0.4968, 0.0005], ["Ga", 0.1704, 0.8317, 0.9985], ["Ga", 0.0079, 0.005, 0.0007], ["Ga", 0.1757, 0.3329, 0.0002], ["Ga", 0.3372, 0.6662, 0.0008], ["Ga", 0.339, 0.164, 0.0007], ["Ga", 0.5094, 0.4994, 0.0], ["Ga", 0.6724, 0.8309, 0.9991], ["Ga", 0.5053, 0.9972, 0.998], ["Ga", 0.6712, 0.33, 0.9996], ["Ga", 0.8386, 0.666, 0.0033], ["Ga", 0.8373, 0.1649, 0.9982], ["N", 0.1704, 0.6658, 0.0139], ["N", 0.338, 0.9959, 0.0127], ["N", 0.1737, 0.1676, 0.0147], ["N", 0.341, 0.501, 0.013], ["N", 0.5051, 0.8311, 0.013], ["N", 0.5064, 0.3324, 0.0141], ["N", 0.6695, 0.6655, 0.0146], ["N", 0.8362, 0.9988, 0.0132], ["N", 0.6707, 0.1637, 0.013], ["N", 0.8372, 0.4967, 0.0143], ["N", 0.0074, 0.8365, 0.0136], ["N", 0.006, 0.3302, 0.0129], ["Ga", 0.1671, 0.6669, 0.055], ["Ga", 0.3341, 0.9991, 0.0544], ["Ga", 0.1676, 0.1669, 0.0554], ["Ga", 0.3344, 0.5001, 0.0549], ["Ga", 0.5011, 0.8336, 0.0546], ["Ga", 0.5011, 0.3333, 0.0551], ["Ga", 0.6662, 0.6667, 0.0555], ["Ga", 0.8333, 0.0, 0.0546], ["Ga", 0.6671, 0.166, 0.0544], ["Ga", 0.8335, 0.4987, 0.0554], ["Ga", 0.002, 0.8346, 0.0551], ["Ga", 0.0005, 0.3323, 0.0546], ["N", 0.0, 0.5, 0.0688], ["N", 0.1667, 0.8333, 0.0688], ["N", 0.0, 0.0, 0.0688], ["N", 0.1667, 0.3333, 0.0688], ["N", 0.3333, 0.6667, 0.0688], ["N", 0.3333, 0.1667, 0.0688], ["N", 0.5, 0.5, 0.0688], ["N", 0.6667, 0.8333, 0.0688], ["N", 0.5, 0.0, 0.0688], ["N", 0.6667, 0.3333, 0.0688], ["N", 0.8333, 0.6667, 0.0688], ["N", 0.8333, 0.1667, 0.0688], ["Ga", 0.0, 0.5, 0.1103], ["Ga", 0.1667, 0.8333, 0.1103], ["Ga", 0.0, 0.0, 0.1103], ["Ga", 0.1667, 0.3333, 0.1103], ["Ga", 0.3333, 0.6667, 0.1103], ["Ga", 0.3333, 0.1667, 0.1103], ["Ga", 0.5, 0.5, 0.1103], ["Ga", 0.6667, 0.8333, 0.1103], ["Ga", 0.5, 0.0, 0.1103], ["Ga", 0.6667, 0.3333, 0.1103], ["Ga", 0.8333, 0.6667, 0.1103], ["Ga", 0.8333, 0.1667, 0.1103], ["N", 0.1667, 0.6667, 0.1239], ["N", 0.3333, 1.0, 0.1239], ["N", 0.1667, 0.1667, 0.1239], ["N", 0.3333, 0.5, 0.1239], ["N", 0.5, 0.8333, 0.1239], ["N", 0.5, 0.3333, 0.1239], ["N", 0.6667, 0.6667, 0.1239], ["N", 0.8333, 1.0, 0.1239], ["N", 0.6667, 0.1667, 0.1239], ["N", 0.8333, 0.5, 0.1239], ["N", 0.0, 0.8333, 0.1239], ["N", 1.0, 0.3333, 0.1239], ["Ga", 0.1667, 0.6667, 0.1655], ["Ga", 0.3333, 1.0, 0.1655], ["Ga", 0.1667, 0.1667, 0.1655], ["Ga", 0.3333, 0.5, 0.1655], ["Ga", 0.5, 0.8333, 0.1655], ["Ga", 0.5, 0.3333, 0.1655], ["Ga", 0.6667, 0.6667, 0.1655], ["Ga", 0.8333, 1.0, 0.1655], ["Ga", 0.6667, 0.1667, 0.1655], ["Ga", 0.8333, 0.5, 0.1655], ["Ga", 0.0, 0.8333, 0.1655], ["Ga", 1.0, 0.3333, 0.1655], ["N", 0.0, 0.5, 0.1791], ["N", 0.1667, 0.8333, 0.1791], ["N", 0.0, 0.0, 0.1791], ["N", 0.1667, 0.3333, 0.1791], ["N", 0.3333, 0.6667, 0.1791], ["N", 0.3333, 0.1667, 0.1791], ["N", 0.5, 0.5, 0.1791], ["N", 0.6667, 0.8333, 0.1791], ["N", 0.5, 0.0, 0.1791], ["N", 0.6667, 0.3333, 0.1791], ["N", 0.8333, 0.6667, 0.1791], ["N", 0.8333, 0.1667, 0.1791], ["Ga", 0.0, 0.5, 0.2207], ["Ga", 0.1667, 0.8333, 0.2207], ["Ga", 0.0, 0.0, 0.2207], ["Ga", 0.1667, 0.3333, 0.2207], ["Ga", 0.3333, 0.6667, 0.2207], ["Ga", 0.3333, 0.1667, 0.2207], ["Ga", 0.5, 0.5, 0.2207], ["Ga", 0.6667, 0.8333, 0.2207], ["Ga", 0.5, 0.0, 0.2207], ["Ga", 0.6667, 0.3333, 0.2207], ["Ga", 0.8333, 0.6667, 0.2207], ["Ga", 0.8333, 0.1667, 0.2207], ["N", 0.1667, 0.6667, 0.2343], ["N", 0.3333, 1.0, 0.2343], ["N", 0.1667, 0.1667, 0.2343], ["N", 0.3333, 0.5, 0.2343], ["N", 0.5, 0.8333, 0.2343], ["N", 0.5, 0.3333, 0.2343], ["N", 0.6667, 0.6667, 0.2343], ["N", 0.8333, 1.0, 0.2343], ["N", 0.6667, 0.1667, 0.2343], ["N", 0.8333, 0.5, 0.2343], ["N", 0.0, 0.8333, 0.2343], ["N", 1.0, 0.3333, 0.2343], ["H", 0.3333, 1.0, 0.256], ["H", 0.1667, 0.1667, 0.256], ["H", 0.3333, 0.5, 0.256], ["H", 0.5, 0.8333, 0.256], ["H", 0.6667, 0.6667, 0.256], ["H", 0.6667, 0.1667, 0.256], ["H", 0.8333, 0.5, 0.256], ["H", 0.0, 0.8333, 0.256], ["H", 1.0, 0.3333, 0.256], ["O", 0.1952, 0.8105, 0.6346], ["O", 0.6299, 0.2568, 0.7814], ["Ge", 0.7645, 0.938, 0.888], ["In", 0.6307, 0.8951, 0.8162], ["In", 0.2724, 0.3858, 0.7024], ["O", 0.8602, 0.3603, 0.7405], ["Ge", 0.516, 0.6642, 0.6533], ["O", 0.9256, 0.5452, 0.6845], ["O", 0.6528, 0.4624, 0.7404], ["O", 0.6876, 0.3315, 0.9605], ["O", 0.508, 0.4931, 0.8606], ["O", 0.3241, 0.5547, 0.7903], ["Ge", 0.6881, 0.9411, 0.6902], ["In", 0.3471, 0.0604, 0.7073], ["O", 0.6729, 0.4934, 0.6837], ["O", 0.6369, 0.2738, 0.8502], ["O", 0.7908, 0.2307, 0.8947], ["O", 0.2361, 0.3216, 0.8242], ["In", 0.0698, 0.4971, 0.7339], ["O", 0.8027, 0.5593, 0.7939], ["In", 0.3116, 0.0107, 0.892], ["O", 0.1445, 0.0105, 0.6903], ["O", 0.7554, 0.8094, 0.8047], ["O", 0.4915, 0.7018, 0.841], ["In", 0.0138, 0.19, 0.9362], ["O", 0.8333, 0.6704, 0.965], ["Ge", 0.3495, 0.8552, 0.6525], ["O", 0.0604, 0.494, 0.6326], ["O", 0.4391, 0.5166, 0.6782], ["O", 0.0126, 0.0232, 0.9618], ["In", 0.4901, 0.3526, 0.6603], ["O", 0.1172, 0.3324, 0.7311], ["Ge", 0.2089, 0.5047, 0.8969], ["In", 0.7183, 0.5084, 0.9389], ["O", 0.3485, 0.173, 0.9622], ["O", 0.1227, 0.2336, 0.6706], ["O", 0.6579, 0.7998, 0.6346], ["O", 0.5887, 0.7581, 0.688], ["In", 0.9687, 0.8959, 0.718], ["O", 0.6433, 0.9677, 0.9088], ["O", 0.2749, 0.6885, 0.7418], ["In", 0.7297, 0.3681, 0.7108], ["O", 0.2856, 0.0687, 0.8057], ["O", 0.9468, 0.6011, 0.8594], ["O", 0.6742, 0.8116, 0.9597], ["O", 0.8631, 0.0264, 0.6785], ["Ge", 0.9817, 0.6119, 0.8035], ["In", 0.6211, 0.6147, 0.7153], ["O", 0.2061, 0.3278, 0.9607], ["O", 0.7546, 0.0437, 0.7823], ["O", 0.4256, 0.5487, 0.7353], ["O", 0.7775, 0.1613, 0.636], ["O", 0.1682, 0.8096, 0.9591], ["O", 0.588, 0.9814, 0.6691], ["O", 0.5172, 0.5191, 0.632], ["O", 0.3302, 0.8842, 0.6873], ["O", 0.6679, 0.7522, 0.8942], ["Ge", 0.9488, 0.7416, 0.8778], ["O", 0.5282, 0.9888, 0.9596], ["O", 0.9409, 0.0408, 0.7446], ["O", 0.2059, 0.1964, 0.7701], ["O", 0.0177, 0.7872, 0.8112], ["In", 0.485, 0.1648, 0.8183], ["O", 0.0238, 0.5051, 0.9618], ["O", 0.3768, 0.7067, 0.64], ["O", 0.511, 0.1423, 0.9062], ["O", 0.0195, 0.2945, 0.7828], ["In", 0.6001, 0.0718, 0.87], ["In", 0.6752, 0.166, 0.9345], ["O", 0.3768, 0.2638, 0.6987], ["O", 0.7443, 0.9969, 0.8555], ["O", 0.7603, 0.7923, 0.7398], ["Ge", 0.1971, 0.1583, 0.8076], ["O", 0.9142, 0.0026, 0.9089], ["In", 0.4412, 0.5036, 0.8188], ["O", 0.0083, 0.2011, 0.6233], ["O", 0.3272, 0.674, 0.9601], ["O", 0.3139, 0.1823, 0.638], ["O", 0.512, 0.4757, 0.96], ["O", 0.0324, 0.973, 0.6351], ["O", 0.0198, 0.0456, 0.8162], ["O", 0.3974, 0.6124, 0.903], ["O", 0.8555, 0.6295, 0.6329], ["O", 0.3554, 0.3152, 0.9112], ["O", 0.1622, 0.6269, 0.9112], ["Ge", 0.5174, 0.644, 0.8744], ["O", 0.681, 0.9916, 0.725], ["Ge", 0.3986, 0.6535, 0.7593], ["In", 0.1324, 0.4456, 0.8169], ["O", 0.9273, 0.4242, 0.8136], ["Ge", 0.9389, 0.1836, 0.6582], ["Ge", 0.6219, 0.144, 0.6531], ["O", 0.4669, 0.017, 0.6322], ["Ge", 0.065, 0.2059, 0.7579], ["O", 0.1576, 0.6563, 0.8167], ["Ge", 0.9162, 0.8626, 0.8202], ["Ge", 0.1883, 0.7953, 0.7482], ["In", 0.8151, 0.257, 0.782], ["Ge", 0.656, 0.4294, 0.7773], ["O", 0.9158, 0.3058, 0.6786], ["O", 0.3559, 0.1499, 0.8589], ["O", 0.1321, 0.846, 0.8775], ["O", 0.5509, 0.8033, 0.7706], ["In", 0.5003, 0.3175, 0.8818], ["O", 0.8461, 0.1747, 0.959], ["O", 0.1966, 0.5301, 0.8605], ["In", 0.2267, 0.7403, 0.8556], ["O", 0.5083, 0.3914, 0.7971], ["O", 0.5354, 0.0082, 0.8267], ["O", 0.1, 0.3357, 0.9051], ["In", 0.8217, 0.3999, 0.8717], ["Ge", 0.3574, 0.3208, 0.9472], ["Ge", 0.0311, 0.4828, 0.6684], ["O", 0.8342, 0.7556, 0.6884], ["O", 0.6275, 0.2971, 0.6354], ["Ge", 0.1519, 0.0952, 0.6582], ["O", 0.0597, 0.7761, 0.7249], ["O", 0.0588, 0.6349, 0.7675], ["In", 0.8691, 0.8453, 0.941], ["O", 0.1661, 0.5309, 0.6927], ["O", 0.319, 0.969, 0.7478], ["O", 0.6955, 0.4481, 0.8987], ["O", 0.3937, 0.8819, 0.8787], ["O", 0.8944, 0.714, 0.9128], ["Ge", 0.161, 0.6562, 0.9479], ["In", 0.5121, 0.8128, 0.9371], ["Ge", 0.7324, 0.9259, 0.7543], ["O", 0.5807, 0.2005, 0.6866], ["O", 0.8811, 0.8286, 0.8577], ["Ge", 0.8373, 0.6279, 0.6685]]}, "structure_after_r2scan": {"lattice_angstrom": [[9.567, 5.524, 0.0], [-9.567, 5.524, 0.0], [0.0, 0.0, 47.073]], "sites_fractional": [["Ga", 0.0005, 0.5028, 0.5959], ["Ga", 0.1645, 0.8334, 0.5969], ["Ga", 0.0, 0.0019, 0.5981], ["Ga", 0.1466, 0.3236, 0.5952], ["Ga", 0.3295, 0.6689, 0.5978], ["Ga", 0.3282, 0.1683, 0.5972], ["Ga", 0.4988, 0.5028, 0.5944], ["Ga", 0.6645, 0.8307, 0.5967], ["Ga", 0.4966, 0.0024, 0.5936], ["Ga", 0.6635, 0.3306, 0.5963], ["Ga", 0.8314, 0.6659, 0.596], ["Ga", 0.837, 0.1684, 0.5975], ["N", 0.1672, 0.6687, 0.5824], ["N", 0.3287, 0.0033, 0.5825], ["N", 0.1649, 0.1672, 0.5823], ["N", 0.3232, 0.4973, 0.5849], ["N", 0.4964, 0.8327, 0.5831], ["N", 0.4964, 0.3328, 0.5832], ["N", 0.6668, 0.6669, 0.5815], ["N", 0.831, 0.9977, 0.5837], ["N", 0.666, 0.1662, 0.5823], ["N", 0.8306, 0.4972, 0.583], ["N", 0.9984, 0.8327, 0.5831], ["N", 0.9922, 0.3372, 0.5803], ["Ga", 0.1669, 0.6669, 0.5411], ["Ga", 0.3318, 0.0005, 0.541], ["Ga", 0.1664, 0.1662, 0.541], ["Ga", 0.331, 0.4997, 0.5416], ["Ga", 0.4997, 0.8329, 0.5411], ["Ga", 0.4994, 0.3325, 0.5412], ["Ga", 0.6678, 0.6675, 0.5406], ["Ga", 0.8335, 0.9999, 0.5418], ["Ga", 0.6677, 0.1672, 0.541], ["Ga", 0.8333, 0.4994, 0.5413], ["Ga", 1.0, 0.8335, 0.5416], ["Ga", 0.9984, 0.3337, 0.5401], ["N", 0.0, 0.5, 0.5273], ["N", 0.1667, 0.8333, 0.5273], ["N", 0.0, 0.0, 0.5273], ["N", 0.1667, 0.3333, 0.5273], ["N", 0.3333, 0.6667, 0.5273], ["N", 0.3333, 0.1667, 0.5273], ["N", 0.5, 0.5, 0.5273], ["N", 0.6667, 0.8333, 0.5273], ["N", 0.5, 0.0, 0.5273], ["N", 0.6667, 0.3333, 0.5273], ["N", 0.8333, 0.6667, 0.5273], ["N", 0.8333, 0.1667, 0.5273], ["Ga", 0.0, 0.5, 0.4857], ["Ga", 0.1667, 0.8333, 0.4857], ["Ga", 0.0, 0.0, 0.4857], ["Ga", 0.1667, 0.3333, 0.4857], ["Ga", 0.3333, 0.6667, 0.4857], ["Ga", 0.3333, 0.1667, 0.4857], ["Ga", 0.5, 0.5, 0.4857], ["Ga", 0.6667, 0.8333, 0.4857], ["Ga", 0.5, 0.0, 0.4857], ["Ga", 0.6667, 0.3333, 0.4857], ["Ga", 0.8333, 0.6667, 0.4857], ["Ga", 0.8333, 0.1667, 0.4857], ["N", 0.1667, 0.6667, 0.4721], ["N", 0.3333, 1.0, 0.4721], ["N", 0.1667, 0.1667, 0.4721], ["N", 0.3333, 0.5, 0.4721], ["N", 0.5, 0.8333, 0.4721], ["N", 0.5, 0.3333, 0.4721], ["N", 0.6667, 0.6667, 0.4721], ["N", 0.8333, 1.0, 0.4721], ["N", 0.6667, 0.1667, 0.4721], ["N", 0.8333, 0.5, 0.4721], ["N", 0.0, 0.8333, 0.4721], ["N", 1.0, 0.3333, 0.4721], ["Ga", 0.1667, 0.6667, 0.4305], ["Ga", 0.3333, 1.0, 0.4305], ["Ga", 0.1667, 0.1667, 0.4305], ["Ga", 0.3333, 0.5, 0.4305], ["Ga", 0.5, 0.8333, 0.4305], ["Ga", 0.5, 0.3333, 0.4305], ["Ga", 0.6667, 0.6667, 0.4305], ["Ga", 0.8333, 1.0, 0.4305], ["Ga", 0.6667, 0.1667, 0.4305], ["Ga", 0.8333, 0.5, 0.4305], ["Ga", 0.0, 0.8333, 0.4305], ["Ga", 1.0, 0.3333, 0.4305], ["N", 0.0, 0.5, 0.4169], ["N", 0.1667, 0.8333, 0.4169], ["N", 0.0, 0.0, 0.4169], ["N", 0.1667, 0.3333, 0.4169], ["N", 0.3333, 0.6667, 0.4169], ["N", 0.3333, 0.1667, 0.4169], ["N", 0.5, 0.5, 0.4169], ["N", 0.6667, 0.8333, 0.4169], ["N", 0.5, 0.0, 0.4169], ["N", 0.6667, 0.3333, 0.4169], ["N", 0.8333, 0.6667, 0.4169], ["N", 0.8333, 0.1667, 0.4169], ["Ga", 0.0, 0.5, 0.3753], ["Ga", 0.1667, 0.8333, 0.3753], ["Ga", 0.0, 0.0, 0.3753], ["Ga", 0.1667, 0.3333, 0.3753], ["Ga", 0.3333, 0.6667, 0.3753], ["Ga", 0.3333, 0.1667, 0.3753], ["Ga", 0.5, 0.5, 0.3753], ["Ga", 0.6667, 0.8333, 0.3753], ["Ga", 0.5, 0.0, 0.3753], ["Ga", 0.6667, 0.3333, 0.3753], ["Ga", 0.8333, 0.6667, 0.3753], ["Ga", 0.8333, 0.1667, 0.3753], ["N", 0.1667, 0.6667, 0.3617], ["N", 0.3333, 1.0, 0.3617], ["N", 0.1667, 0.1667, 0.3617], ["N", 0.3333, 0.5, 0.3617], ["N", 0.5, 0.8333, 0.3617], ["N", 0.5, 0.3333, 0.3617], ["N", 0.6667, 0.6667, 0.3617], ["N", 0.8333, 1.0, 0.3617], ["N", 0.6667, 0.1667, 0.3617], ["N", 0.8333, 0.5, 0.3617], ["N", 0.0, 0.8333, 0.3617], ["N", 1.0, 0.3333, 0.3617], ["H", 0.3333, 1.0, 0.3401], ["H", 0.1667, 0.1667, 0.3401], ["H", 0.3333, 0.5, 0.3401], ["H", 0.5, 0.8333, 0.3401], ["H", 0.6667, 0.6667, 0.3401], ["H", 0.6667, 0.1667, 0.3401], ["H", 0.8333, 0.5, 0.3401], ["H", 0.0, 0.8333, 0.3401], ["H", 1.0, 0.3333, 0.3401], ["Ga", 0.002, 0.499, 0.0005], ["Ga", 0.169, 0.8345, 0.9992], ["Ga", 0.0058, 0.0071, 0.9993], ["Ga", 0.1725, 0.3329, 0.0004], ["Ga", 0.3353, 0.6687, 0.0003], ["Ga", 0.3368, 0.1632, 0.0021], ["Ga", 0.5036, 0.498, 0.9996], ["Ga", 0.6702, 0.8324, 0.998], ["Ga", 0.5043, 0.9999, 0.9984], ["Ga", 0.6704, 0.3331, 0.0008], ["Ga", 0.8379, 0.6695, 0.0016], ["Ga", 0.8366, 0.1669, 0.9984], ["N", 0.1691, 0.6675, 0.014], ["N", 0.3372, 0.9965, 0.0135], ["N", 0.171, 0.1681, 0.0146], ["N", 0.3382, 0.5022, 0.0126], ["N", 0.5041, 0.8328, 0.0127], ["N", 0.504, 0.334, 0.0142], ["N", 0.6668, 0.6654, 0.0133], ["N", 0.8341, 0.9996, 0.0128], ["N", 0.6704, 0.1663, 0.0132], ["N", 0.8371, 0.5015, 0.014], ["N", 0.0049, 0.8387, 0.0132], ["N", 0.0048, 0.3324, 0.013], ["Ga", 0.167, 0.6671, 0.0551], ["Ga", 0.334, 0.9989, 0.0549], ["Ga", 0.1666, 0.1665, 0.0555], ["Ga", 0.3341, 0.5004, 0.0548], ["Ga", 0.5011, 0.8337, 0.0545], ["Ga", 0.5008, 0.3339, 0.0554], ["Ga", 0.6661, 0.6668, 0.0549], ["Ga", 0.8331, 0.9999, 0.0544], ["Ga", 0.6672, 0.1662, 0.0547], ["Ga", 0.8339, 0.5002, 0.0553], ["Ga", 0.0013, 0.8349, 0.0548], ["Ga", 0.0003, 0.3327, 0.0547], ["N", 0.0, 0.5, 0.0688], ["N", 0.1667, 0.8333, 0.0688], ["N", 0.0, 0.0, 0.0688], ["N", 0.1667, 0.3333, 0.0688], ["N", 0.3333, 0.6667, 0.0688], ["N", 0.3333, 0.1667, 0.0688], ["N", 0.5, 0.5, 0.0688], ["N", 0.6667, 0.8333, 0.0688], ["N", 0.5, 0.0, 0.0688], ["N", 0.6667, 0.3333, 0.0688], ["N", 0.8333, 0.6667, 0.0688], ["N", 0.8333, 0.1667, 0.0688], ["Ga", 0.0, 0.5, 0.1103], ["Ga", 0.1667, 0.8333, 0.1103], ["Ga", 0.0, 0.0, 0.1103], ["Ga", 0.1667, 0.3333, 0.1103], ["Ga", 0.3333, 0.6667, 0.1103], ["Ga", 0.3333, 0.1667, 0.1103], ["Ga", 0.5, 0.5, 0.1103], ["Ga", 0.6667, 0.8333, 0.1103], ["Ga", 0.5, 0.0, 0.1103], ["Ga", 0.6667, 0.3333, 0.1103], ["Ga", 0.8333, 0.6667, 0.1103], ["Ga", 0.8333, 0.1667, 0.1103], ["N", 0.1667, 0.6667, 0.1239], ["N", 0.3333, 1.0, 0.1239], ["N", 0.1667, 0.1667, 0.1239], ["N", 0.3333, 0.5, 0.1239], ["N", 0.5, 0.8333, 0.1239], ["N", 0.5, 0.3333, 0.1239], ["N", 0.6667, 0.6667, 0.1239], ["N", 0.8333, 1.0, 0.1239], ["N", 0.6667, 0.1667, 0.1239], ["N", 0.8333, 0.5, 0.1239], ["N", 0.0, 0.8333, 0.1239], ["N", 1.0, 0.3333, 0.1239], ["Ga", 0.1667, 0.6667, 0.1655], ["Ga", 0.3333, 1.0, 0.1655], ["Ga", 0.1667, 0.1667, 0.1655], ["Ga", 0.3333, 0.5, 0.1655], ["Ga", 0.5, 0.8333, 0.1655], ["Ga", 0.5, 0.3333, 0.1655], ["Ga", 0.6667, 0.6667, 0.1655], ["Ga", 0.8333, 1.0, 0.1655], ["Ga", 0.6667, 0.1667, 0.1655], ["Ga", 0.8333, 0.5, 0.1655], ["Ga", 0.0, 0.8333, 0.1655], ["Ga", 1.0, 0.3333, 0.1655], ["N", 0.0, 0.5, 0.1791], ["N", 0.1667, 0.8333, 0.1791], ["N", 0.0, 0.0, 0.1791], ["N", 0.1667, 0.3333, 0.1791], ["N", 0.3333, 0.6667, 0.1791], ["N", 0.3333, 0.1667, 0.1791], ["N", 0.5, 0.5, 0.1791], ["N", 0.6667, 0.8333, 0.1791], ["N", 0.5, 0.0, 0.1791], ["N", 0.6667, 0.3333, 0.1791], ["N", 0.8333, 0.6667, 0.1791], ["N", 0.8333, 0.1667, 0.1791], ["Ga", 0.0, 0.5, 0.2207], ["Ga", 0.1667, 0.8333, 0.2207], ["Ga", 0.0, 0.0, 0.2207], ["Ga", 0.1667, 0.3333, 0.2207], ["Ga", 0.3333, 0.6667, 0.2207], ["Ga", 0.3333, 0.1667, 0.2207], ["Ga", 0.5, 0.5, 0.2207], ["Ga", 0.6667, 0.8333, 0.2207], ["Ga", 0.5, 0.0, 0.2207], ["Ga", 0.6667, 0.3333, 0.2207], ["Ga", 0.8333, 0.6667, 0.2207], ["Ga", 0.8333, 0.1667, 0.2207], ["N", 0.1667, 0.6667, 0.2343], ["N", 0.3333, 1.0, 0.2343], ["N", 0.1667, 0.1667, 0.2343], ["N", 0.3333, 0.5, 0.2343], ["N", 0.5, 0.8333, 0.2343], ["N", 0.5, 0.3333, 0.2343], ["N", 0.6667, 0.6667, 0.2343], ["N", 0.8333, 1.0, 0.2343], ["N", 0.6667, 0.1667, 0.2343], ["N", 0.8333, 0.5, 0.2343], ["N", 0.0, 0.8333, 0.2343], ["N", 1.0, 0.3333, 0.2343], ["H", 0.3333, 1.0, 0.256], ["H", 0.1667, 0.1667, 0.256], ["H", 0.3333, 0.5, 0.256], ["H", 0.5, 0.8333, 0.256], ["H", 0.6667, 0.6667, 0.256], ["H", 0.6667, 0.1667, 0.256], ["H", 0.8333, 0.5, 0.256], ["H", 0.0, 0.8333, 0.256], ["H", 1.0, 0.3333, 0.256], ["O", 0.1927, 0.8157, 0.6347], ["O", 0.6337, 0.2773, 0.7842], ["Ge", 0.7711, 0.9671, 0.8869], ["In", 0.6272, 0.9212, 0.8165], ["In", 0.2727, 0.3957, 0.7028], ["O", 0.8618, 0.3772, 0.7409], ["Ge", 0.5178, 0.6747, 0.6546], ["O", 0.9273, 0.5543, 0.6848], ["O", 0.6497, 0.473, 0.742], ["O", 0.6848, 0.3399, 0.9618], ["O", 0.4952, 0.5082, 0.8632], ["O", 0.3267, 0.5798, 0.7918], ["Ge", 0.6974, 0.9553, 0.6943], ["In", 0.3498, 0.0716, 0.7075], ["O", 0.6751, 0.5059, 0.6847], ["O", 0.649, 0.2835, 0.8501], ["O", 0.8017, 0.2661, 0.8972], ["O", 0.2401, 0.347, 0.8255], ["In", 0.0729, 0.511, 0.7344], ["O", 0.8068, 0.5832, 0.7942], ["In", 0.3065, 0.0398, 0.896], ["O", 0.1467, 0.021, 0.691], ["O", 0.7742, 0.8598, 0.7986], ["O", 0.5122, 0.7295, 0.8411], ["In", 0.0134, 0.2106, 0.9343], ["O", 0.831, 0.6791, 0.9628], ["Ge", 0.3441, 0.8571, 0.653], ["O", 0.0604, 0.4999, 0.6329], ["O", 0.4433, 0.5309, 0.6801], ["O", 0.0059, 0.0312, 0.9605], ["In", 0.4935, 0.3602, 0.6612], ["O", 0.1103, 0.339, 0.7301], ["Ge", 0.2158, 0.537, 0.8955], ["In", 0.7006, 0.5078, 0.9404], ["O", 0.3393, 0.1617, 0.9636], ["O", 0.1261, 0.2437, 0.6706], ["O", 0.6567, 0.807, 0.635], ["O", 0.5955, 0.7731, 0.6892], ["In", 0.9705, 0.908, 0.7189], ["O", 0.6536, 0.9928, 0.9094], ["O", 0.2793, 0.7041, 0.7419], ["In", 0.727, 0.3802, 0.7119], ["O", 0.2918, 0.0959, 0.8051], ["O", 0.9295, 0.6236, 0.8549], ["O", 0.6692, 0.8182, 0.9582], ["O", 0.8702, 0.0372, 0.6807], ["Ge", 0.9857, 0.6387, 0.8049], ["In", 0.623, 0.6287, 0.7164], ["O", 0.2, 0.3252, 0.9605], ["O", 0.7484, 0.0696, 0.7844], ["O", 0.4282, 0.5635, 0.7371], ["O", 0.7763, 0.1593, 0.6367], ["O", 0.1642, 0.8169, 0.9598], ["O", 0.5985, 0.005, 0.6753], ["O", 0.5115, 0.5235, 0.633], ["O", 0.3285, 0.8926, 0.6875], ["O", 0.6823, 0.7812, 0.8928], ["Ge", 0.9644, 0.7774, 0.8734], ["O", 0.527, 0.0002, 0.9597], ["O", 0.9517, 0.0512, 0.7501], ["O", 0.2248, 0.2398, 0.7702], ["O", 0.0245, 0.8194, 0.8061], ["In", 0.4866, 0.18, 0.82], ["O", 0.0221, 0.5106, 0.9616], ["O", 0.3763, 0.7123, 0.641], ["O", 0.5183, 0.1719, 0.908], ["O", 0.0286, 0.324, 0.7825], ["In", 0.5972, 0.0944, 0.8735], ["In", 0.6785, 0.1812, 0.9359], ["O", 0.3765, 0.275, 0.6994], ["O", 0.74, 0.0258, 0.855], ["O", 0.768, 0.8038, 0.7407], ["Ge", 0.2105, 0.1923, 0.8071], ["O", 0.9233, 0.0302, 0.9066], ["In", 0.441, 0.5258, 0.8202], ["O", 0.0089, 0.2066, 0.6238], ["O", 0.3243, 0.683, 0.9598], ["O", 0.3163, 0.1879, 0.6385], ["O", 0.4951, 0.4639, 0.9584], ["O", 0.0342, 0.9797, 0.6356], ["O", 0.0307, 0.0814, 0.8137], ["O", 0.407, 0.6433, 0.9037], ["O", 0.8485, 0.631, 0.6334], ["O", 0.3227, 0.261, 0.9116], ["O", 0.1573, 0.645, 0.9111], ["Ge", 0.526, 0.6698, 0.8753], ["O", 0.6986, 0.0018, 0.7295], ["Ge", 0.403, 0.6723, 0.7602], ["In", 0.139, 0.4781, 0.8178], ["O", 0.9355, 0.4517, 0.8141], ["Ge", 0.9396, 0.1896, 0.6588], ["Ge", 0.6251, 0.1504, 0.6545], ["O", 0.4742, 0.0149, 0.6336], ["Ge", 0.0705, 0.2265, 0.7592], ["O", 0.1638, 0.6903, 0.818], ["Ge", 0.93, 0.899, 0.8164], ["Ge", 0.1906, 0.8084, 0.7493], ["In", 0.8231, 0.2838, 0.7827], ["Ge", 0.6578, 0.4488, 0.779], ["O", 0.9154, 0.3134, 0.6785], ["O", 0.3687, 0.1663, 0.8591], ["O", 0.1479, 0.8829, 0.8712], ["O", 0.5548, 0.8178, 0.7729], ["In", 0.4995, 0.3361, 0.8824], ["O", 0.8478, 0.1862, 0.9591], ["O", 0.2244, 0.5724, 0.8592], ["In", 0.2833, 0.8123, 0.8502], ["O", 0.5149, 0.4164, 0.8], ["O", 0.4855, 0.9863, 0.8302], ["O", 0.1236, 0.366, 0.9046], ["In", 0.8244, 0.4299, 0.8732], ["Ge", 0.3407, 0.3023, 0.9474], ["Ge", 0.0309, 0.4903, 0.6686], ["O", 0.8405, 0.7681, 0.6886], ["O", 0.628, 0.2991, 0.6356], ["Ge", 0.1534, 0.1035, 0.6585], ["O", 0.0636, 0.7894, 0.7255], ["O", 0.065, 0.6491, 0.7688], ["In", 0.8666, 0.8564, 0.9384], ["O", 0.1668, 0.5406, 0.6929], ["O", 0.3224, 0.9817, 0.7483], ["O", 0.6916, 0.4803, 0.8984], ["O", 0.3977, 0.9091, 0.8859], ["O", 0.9188, 0.7533, 0.9087], ["Ge", 0.1576, 0.6648, 0.9481], ["In", 0.5082, 0.8294, 0.9361], ["Ge", 0.7492, 0.9367, 0.7601], ["O", 0.577, 0.2164, 0.6868], ["O", 0.8871, 0.8589, 0.8531], ["Ge", 0.8399, 0.6384, 0.6691]]}, "definitions": "The barrier for holes is the channel's valence edge less the insulator's, and that for electrons is the insulator's conduction edge less the channel's. By our own rule, the glass's valence edge passes over one filled level for every 20 anions, which in oxides usually puts it 0.2 to 0.7 eV under the highest, and with nitrogen can put it further. Its conduction edge passes over up to as many empty levels that are spread over fewer than ten atoms.", "run_times": ["r²SCAN and HSE06 on the channel's crystal (4 atoms): 11 s on 16 vCPUs (Intel Xeon).", "melt, quench and vibrations of the glass with PET-MAD, 6 runs (110 atoms): 1,617 to 2,341 s each on 4 vCPUs (AMD EPYC).", "r²SCAN relaxation of the glass in the DFT code, 6 runs (110 atoms): 145 to 661 s each on 16 vCPUs (AMD EPYC).", "levels of the glass in the DFT code, once with HSE06 and twice with dielectric-dependent PBE0, 6 runs (110 atoms): 272 to 592 s each on 16 vCPUs (AMD EPYC, Intel Xeon).", "melt and quench of the insulator on the channel with PET-MAD, 10 runs (298 atoms): 800 to 2,537 s each on 16 vCPUs (AMD EPYC, Intel Xeon).", "r²SCAN relaxation of the stack in the DFT code, 10 runs (388 atoms): 312 to 782 s each on 16 vCPUs (AMD EPYC, Intel Xeon)."]}